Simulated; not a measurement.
{"formula": "CaGa2O4", "space_group": "Pna2_1", "property": "relaxed structure and ground state", "method": {"name": "revPBE", "program": "dft", "in_general": "The crystal is relaxed with density functional theory in a plane-wave PAW code, using revPBE, a GGA functional, with spin. DFT starts from a learned potential's guess (PET-MAD or PET-OMat) where that lies near the starting structure, and from the starting structure too where the guess goes far. A few collinear magnetic orders are tried wherever a moment survives, and the relaxation keeps the starting symmetry unless such an order lowers it. All this is at 0 K, for perfectly ordered crystals, without zero-point energy, spin–orbit coupling, a Hubbard U or long-range dispersion forces."}, "values": {"volume_Å3_per_atom": 13.98, "density_g_per_cm3": 4.13, "formation_energy_eV_per_atom": -2.084, "band_gap_eV": 3.0, "least_direct_gap_eV": 3.0, "magnetic_order": "none"}, "structure": {"cell": {"a": 10.508, "b": 7.968, "c": 9.347}, "sites": [["Ca", "4a", 0.1109, 0.0112, 0], ["Ca", "4a", 0.1838, 0.4998, 0.0456], ["Ga", "4a", 0.0965, 0.6811, 0.6679], ["Ga", "4a", 0.1127, 0.2858, 0.6677], ["Ga", "4a", 0.1327, 0.6915, 0.3408], ["Ga", "4a", 0.1497, 0.2443, 0.3415], ["O", "4a", 0.0286, 0.4779, 0.6053], ["O", "4a", 0.0375, 0.2362, 0.8449], ["O", "4a", 0.0439, 0.1778, 0.1915], ["O", "4a", 0.0875, 0.1395, 0.51], ["O", "4a", 0.1865, 0.6491, 0.8361], ["O", "4a", 0.2007, 0.4712, 0.3188], ["O", "4a", 0.2068, 0.7482, 0.5187], ["O", "4a", 0.2073, 0.7896, 0.1739]], "relaxed_in": "revPBE", "starting_structure": "a measured one from the Crystallography Open Database", "before_relaxation": {"space_group": "Pna2_1", "cell": {"a": 10.189, "b": 7.725, "c": 9.032}, "sites": [["Ca", "4a", 0.114, 0.0009, 0], ["Ca", "4a", 0.1777, 0.4919, 0.0477], ["Ga", "4a", 0.094, 0.6867, 0.671], ["Ga", "4a", 0.1174, 0.2848, 0.6718], ["Ga", "4a", 0.1286, 0.6914, 0.3439], ["Ga", "4a", 0.1521, 0.2415, 0.3446], ["O", "4a", 0.031, 0.482, 0.6108], ["O", "4a", 0.045, 0.238, 0.8538], ["O", "4a", 0.048, 0.169, 0.1938], ["O", "4a", 0.094, 0.131, 0.5188], ["O", "4a", 0.179, 0.668, 0.8458], ["O", "4a", 0.196, 0.473, 0.3218], ["O", "4a", 0.202, 0.76, 0.5228], ["O", "4a", 0.203, 0.791, 0.1788]]}}, "measured": ["Measured at an unlisted temperature: a = 10.189 Å, b = 7.725 Å and c = 9.032 Å (Zeitschrift für anorganische und allgemeine Chemie, 1973; COD 2002270). The relaxed volume is 10.1% larger. In the measured cell, the relaxed fractional coordinates put every atom within 0.18 Å of its measured place."], "notes_on_the_results": {"notes": ["Relaxed CaGa₂O₄: space group Pna2_1, 56 atoms in the primitive cell, 13.98 Å³ per atom, 4.13 g/cm³", "Neighbours: Ca1 has 6 O at 2.34 to 2.70 Å. Ca2 has 8 O (6 at 2.29 to 2.67 and 2 at 3.21 to 3.26 Å) and 3 Ga (1 at 3.20, 1 at 3.24 and 1 at 3.33 Å). Ga1, Ga2 and Ga4 have 4 O at 1.85 to 1.90 Å [GaO₄, with angles of 97 to 127°]. Ga3 has 4 O (1 at 1.88, 1 at 1.89 and 2 at 1.91 Å) [GaO₄ tetrahedron, angles 98 to 130°]. O1, O3 and O5 have 2 Ga at 1.85 to 1.88 Å (113 to 116° apart) and 1 Ca at 2.29 to 2.34 Å. O2 has 2 Ga at 1.88 Å (109° apart) and 2 Ca at 2.43 and 3.21 Å. O4 and O8 have 2 Ga at 1.89 to 1.91 Å (109 to 115° apart) and 2 Ca at 2.41 to 2.67 Å. O6 has 2 Ga at 1.90 and 1.91 Å (139° apart) and 2 Ca at 2.57 and 2.62 Å. O7 has 2 Ga at 1.89 Å (109° apart) and 2 Ca at 2.32 and 2.70 Å. The shortest Ga–Ga distance is 3.05 Å and Ca–Ca 3.99 Å.", "Formation energy: −2.084 eV per atom, from fcc Ca (space group Fm-3m), α-Ga (space group Cmce) and O₂ molecules.", "Magnetism: no moments survive from a start with parallel spins.", "Band gap (revPBE): 3.00 eV, direct, at Γ."]}, "run_times": {"this_calculation": ["The learned potential PET-MAD, first guess at the structure, which DFT may not use (56 atoms): 25 s on 4 vCPUs (AMD EPYC).", "revPBE single point, 2 runs (56 atoms): 27 s (54 k-points) and 57 s (3×3×3 k-mesh, spin-polarised) on 16 vCPUs.", "revPBE relaxation (56 atoms, 3×3×3 k-mesh, 6 steps): 40 s on 16 vCPUs (AMD EPYC).", "revPBE single point with band energies, 2 runs (56 atoms, 3×3×3 k-mesh): 25 s (bands at 4 k-points) and 64 s (bands at 47 k-points) on 16 vCPUs.", "Together these used 58 vCPU-minutes."]}}